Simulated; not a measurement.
{"series": "A molecule breaks one of a surface atom's bonds (the etchant: HCl; the proton's relay: none; the surface: Si(100)-(2×1), with one Cl on each dimer atom; the site: 1; the bond: to *Si (a back bond); the atom's end groups: Cl₃; the atom's bonds to the solid: 1; the earlier steps: 2 × Cl₂)", "what_changes": "the reacting element", "about": "These values are gathered from the members' own records, and the series may have further members that aren't given here. A pair of members is compared in the methods that have both. The methods disagree on it if two put it in opposite orders, each by more than any stated margin, and it's otherwise too close to tell if one is within that margin. Signs are counted likewise. A percentage is null where the mean size is within the margin. Agreement between methods doesn't show that they're right.", "quantities": [{"quantity": "the adsorption energy, in eV", "methods_and_checks": [{"for": ["Ge"], "about": "Plane-wave PAW DFT on slabs in the DFT code, with no zero-point terms. A learned potential proposed the structures, r²SCAN+rVV10 converged them, and any other method is a single point on those. Where 17 saddles from the same search were set against experiments, mostly for small molecules on silicon and metals, r²SCAN+rVV10's energy from the gas was off by 0.38 eV on average (70% of their mean size), and too low in 16. Against seven measured activation energies of eliminations from silanes, halodisilanes and germanes in the gas, r²SCAN+rVV10 with zero-point terms was off by 0.18 eV on average (8%), and missed our mark on the changes between like reactions (0.28 eV off, or about 100% of their mean size). On those molecules ωB97M-V (7%) and CCSD(T) (5%) met our marks. The highest step of one atom's removal didn't predict the measured activation energies of eight whole etches of Si and SiO₂, and missed our mark. Three of those, all by halogens or their atoms, had a stage for which no path to a stable product was found, and the other five were off by 0.8 eV on average (about 80%). RPBE has no dispersion term, so can put a state that dispersion binds, as it does a large adsorbed molecule, far too high. The methods' agreement is therefore also counted without it. A value “on a cluster” is a hybrid's on the slab, corrected to the named method on a cluster that is cut from it, and so isn't independent of that hybrid's."}, {"for": ["Si"], "about": "Plane-wave PAW DFT on slabs in the DFT code, with no zero-point terms. A learned potential proposed the structures, r²SCAN+rVV10 converged them, and any other method is a single point on those. Where 17 saddles from the same search were set against experiments, mostly for small molecules on silicon and metals, r²SCAN+rVV10's energy from the gas was off by 0.38 eV on average (70% of their mean size), and too low in 16. Against seven measured activation energies of eliminations from silanes, halodisilanes and germanes in the gas, r²SCAN+rVV10 with zero-point terms was off by 0.18 eV on average (8%), and missed our mark on the changes between like reactions (0.28 eV off, or about 100% of their mean size). On those molecules ωB97M-V (7%) and CCSD(T) (5%) met our marks. The highest step of one atom's removal didn't predict the measured activation energies of eight whole etches of Si and SiO₂, and missed our mark. Three of those, all by halogens or their atoms, had a stage for which no path to a stable product was found, and the other five were off by 0.8 eV on average (about 80%). RPBE has no dispersion term, so can put a state that dispersion binds, as it does a large adsorbed molecule, far too high. The methods' agreement is therefore also counted without it."}], "members": [{"member": "Ge", "note": "Its own record lists a doubt. Earlier steps left its group in a pit, and the value includes the relief of any strain there. Its layer is crowded, and the value includes that strain or its relief.", "r²SCAN+rVV10": -0.23, "CCSD(T) on a cluster": -0.21, "HSE06-D3(BJ)": -0.24, "rev-vdW-DF2": -0.22, "RPBE": 0.02, "ωB97M-V on a cluster": -0.22}, {"member": "Si", "note": "Its own record lists a doubt. Earlier steps left its group in a pit, and the value includes the relief of any strain there. Its layer is crowded, and the value includes that strain or its relief.", "r²SCAN+rVV10": -0.21, "HSE06-D3(BJ)": -0.22, "rev-vdW-DF2": -0.19, "RPBE": 0.05, "ωB97M-V": -0.2}], "agreement": {"margin": 0.03, "all methods but CCSD(T) on a cluster and RPBE and ωB97M-V on a cluster": {"on_each_member's_sign": {"agree": 2, "disagree": 0}, "on_each_pair's_order": {"agree": 0, "disagree": 0, "too_close_to_tell": 1}}, "all methods": {"on_each_member's_sign": {"agree": 0, "disagree": 1, "too_close_to_tell": 1}, "on_each_pair's_order": {"agree": 0, "disagree": 0, "too_close_to_tell": 1}}, "HSE06-D3(BJ) against r²SCAN+rVV10": {"on_each_member's_sign": {"agree": 2, "disagree": 0}, "on_each_pair's_order": {"agree": 0, "disagree": 0, "too_close_to_tell": 1}, "mean_difference": -0.01, "mean_absolute_difference_as_percent_of_the_mean_size": 4.5, "mean_absolute_difference_in_changes_between_members_as_percent_of_their_mean_size": null}, "rev-vdW-DF2 against r²SCAN+rVV10": {"on_each_member's_sign": {"agree": 2, "disagree": 0}, "on_each_pair's_order": {"agree": 0, "disagree": 0, "too_close_to_tell": 1}, "mean_difference": 0.015, "mean_absolute_difference_as_percent_of_the_mean_size": 6.8, "mean_absolute_difference_in_changes_between_members_as_percent_of_their_mean_size": null}, "RPBE against r²SCAN+rVV10": {"on_each_member's_sign": {"agree": 0, "disagree": 1, "too_close_to_tell": 1}, "on_each_pair's_order": {"agree": 0, "disagree": 0, "too_close_to_tell": 1}, "mean_difference": 0.255, "mean_absolute_difference_as_percent_of_the_mean_size": 115.9, "mean_absolute_difference_in_changes_between_members_as_percent_of_their_mean_size": null}}}, {"quantity": "the reaction energy, in eV", "methods_and_checks": [{"for": ["Ge"], "about": "Plane-wave PAW DFT on slabs in the DFT code, with no zero-point terms. A learned potential proposed the structures, r²SCAN+rVV10 converged them, and any other method is a single point on those. Where 17 saddles from the same search were set against experiments, mostly for small molecules on silicon and metals, r²SCAN+rVV10's energy from the gas was off by 0.38 eV on average (70% of their mean size), and too low in 16. Against seven measured activation energies of eliminations from silanes, halodisilanes and germanes in the gas, r²SCAN+rVV10 with zero-point terms was off by 0.18 eV on average (8%), and missed our mark on the changes between like reactions (0.28 eV off, or about 100% of their mean size). On those molecules ωB97M-V (7%) and CCSD(T) (5%) met our marks. The highest step of one atom's removal didn't predict the measured activation energies of eight whole etches of Si and SiO₂, and missed our mark. Three of those, all by halogens or their atoms, had a stage for which no path to a stable product was found, and the other five were off by 0.8 eV on average (about 80%). RPBE has no dispersion term, so can put a state that dispersion binds, as it does a large adsorbed molecule, far too high. The methods' agreement is therefore also counted without it. A value “on a cluster” is a hybrid's on the slab, corrected to the named method on a cluster that is cut from it, and so isn't independent of that hybrid's."}, {"for": ["Si"], "about": "Plane-wave PAW DFT on slabs in the DFT code, with no zero-point terms. A learned potential proposed the structures, r²SCAN+rVV10 converged them, and any other method is a single point on those. Where 17 saddles from the same search were set against experiments, mostly for small molecules on silicon and metals, r²SCAN+rVV10's energy from the gas was off by 0.38 eV on average (70% of their mean size), and too low in 16. Against seven measured activation energies of eliminations from silanes, halodisilanes and germanes in the gas, r²SCAN+rVV10 with zero-point terms was off by 0.18 eV on average (8%), and missed our mark on the changes between like reactions (0.28 eV off, or about 100% of their mean size). On those molecules ωB97M-V (7%) and CCSD(T) (5%) met our marks. The highest step of one atom's removal didn't predict the measured activation energies of eight whole etches of Si and SiO₂, and missed our mark. Three of those, all by halogens or their atoms, had a stage for which no path to a stable product was found, and the other five were off by 0.8 eV on average (about 80%). RPBE has no dispersion term, so can put a state that dispersion binds, as it does a large adsorbed molecule, far too high. The methods' agreement is therefore also counted without it."}], "members": [{"member": "Ge", "note": "Its own record lists a doubt. Earlier steps left its group in a pit, and the value includes the relief of any strain there. Its layer is crowded, and the value includes that strain or its relief.", "r²SCAN+rVV10": -2.22, "CCSD(T) on a cluster": -2.15, "HSE06-D3(BJ)": -2.01, "rev-vdW-DF2": -2.02, "RPBE": -3.69, "ωB97M-V on a cluster": -2.15}, {"member": "Si", "note": "Its own record lists a doubt. Earlier steps left its group in a pit, and the value includes the relief of any strain there. Its layer is crowded, and the value includes that strain or its relief.", "r²SCAN+rVV10": -2.99, "HSE06-D3(BJ)": -2.68, "rev-vdW-DF2": -2.74, "RPBE": -4.33, "ωB97M-V": -2.77}], "agreement": {"margin": 0.03, "all methods but CCSD(T) on a cluster and RPBE and ωB97M-V on a cluster": {"on_each_member's_sign": {"agree": 2, "disagree": 0}, "on_each_pair's_order": {"agree": 1, "disagree": 0}}, "all methods": {"on_each_member's_sign": {"agree": 2, "disagree": 0}, "on_each_pair's_order": {"agree": 1, "disagree": 0}}, "HSE06-D3(BJ) against r²SCAN+rVV10": {"on_each_member's_sign": {"agree": 2, "disagree": 0}, "on_each_pair's_order": {"agree": 1, "disagree": 0}, "mean_difference": 0.26, "mean_absolute_difference_as_percent_of_the_mean_size": 10.0, "mean_absolute_difference_in_changes_between_members_as_percent_of_their_mean_size": 13.0}, "rev-vdW-DF2 against r²SCAN+rVV10": {"on_each_member's_sign": {"agree": 2, "disagree": 0}, "on_each_pair's_order": {"agree": 1, "disagree": 0}, "mean_difference": 0.225, "mean_absolute_difference_as_percent_of_the_mean_size": 8.6, "mean_absolute_difference_in_changes_between_members_as_percent_of_their_mean_size": 6.5}, "RPBE against r²SCAN+rVV10": {"on_each_member's_sign": {"agree": 2, "disagree": 0}, "on_each_pair's_order": {"agree": 1, "disagree": 0}, "mean_difference": -1.4, "mean_absolute_difference_as_percent_of_the_mean_size": 53.9, "mean_absolute_difference_in_changes_between_members_as_percent_of_their_mean_size": 16.9}}}]}